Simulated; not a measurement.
{"fragment": "SiHCl", "formula": "SiHCl", "face": "tetragonal MoSi₂(112)", "about": "Part of a network of reactions for the thermal atomic layer deposition of MoSi2 on itself. The slab was cut from the crystal at rev-vdW-DF2's lattice (a = 3.215, c = 7.867 Å), and is 8.3 Å thick, with its lowest 57% of atoms held and Si outermost. In rev-vdW-DF2 it had the lowest surface energy of 19 endings of 9 low-index faces that aren't polar, each in its smallest cell, at chemical potentials midway between those of the film's equilibria with its two neighbouring solids. In rev-vdW-DF2's tests of this slab with Cl, CO and an adatom, a finer k-mesh than the energies' moved an energy of adsorption by up to 0.02 eV (1.8%), a wider cell (where the site was the same) by 0.03 eV (2.3%), and more held layers by 0.09 eV (7.4%), where the percentages are of those energies' mean size. Its outer atoms shift off their symmetric places, in patterns that lie within 0.02 eV a cell of one another. The film is taken to be this form of the crystal, though it may grow in another, or be amorphous.", "method": "Plane-wave PAW DFT. rev-vdW-DF2 made the structures and vibrations, from starts that learned potentials proposed, and r²SCAN+rVV10, optB88-vdW and RPBE are single points on those structures. optB88-vdW is close kin to rev-vdW-DF2, so their agreement shows little, and RPBE has no dispersion, so it binds large fragments too weakly. A star marks what is adsorbed. Each fragment is alone in its cell on a clean face, where a film that grows is crowded and rough. Energies are electronic, with no zero-point energy unless they say so. The slab is Mo24Si60, with its lowest 48 atoms held, in a cell of 1.24 nm² by 25 Å, with a dipole correction. Its k-mesh is 2×2 shifted for structures and 3×3 for energies, which are extrapolated from a Gaussian smearing of 0.2 eV. Each energy had a search for lower electronic states. rev-vdW-DF2's also tested for a magnet, and the other methods have spin only where it found one. Free molecules and solids were relaxed in rev-vdW-DF2 too, in cells and meshes of their own, and each method has one cutoff for them and the slab. Atoms count as bonded within 1.22 times the sum of their covalent radii plus 0.1 Å, and hollows of different stacking aren't told apart. Wavenumbers are with the slab held still, so by the reduced mass the stretch of a bond to one of its atoms is too low, by up to about half where that atom is much the lighter.", "search": "The learned potential PET-MAD relaxed 40 starts, which were made by docking it at random sites. It then tried 16 changes to the lowest. Another learned potential relaxed 96 more starts. DFT relaxed 5 of the proposed structures.", "known_errors": ["Against 9 binding energies of H, O and small molecules on Ru, Rh and Ir, derived from measurements, the mean absolute error was 0.33 eV (29% of the mean size) in rev-vdW-DF2, 0.49 (43%) in r²SCAN+rVV10, 0.33 (29%) in optB88-vdW and 0.29 (25%) in RPBE. In rev-vdW-DF2, all of them were too strong. RPBE's error is mostly that of NH₃ and two alkanes, which it binds too weakly or not at all. In rev-vdW-DF2, 7 differences between them of over 0.2 eV (0.61 on average) were 25% off, and 100% had the right sign. So rev-vdW-DF2 missed our pass mark (0.2 eV and 25%, with differences under 50% off and 85% right in sign). Trends between faces are barely tested. No measured case had a halogen, a precursor or a large ligand, or was on Mo or a compound.", "A random 75 early fragments were searched again, about three times as hard and from another seed. In rev-vdW-DF2 that found a state over 0.1 eV lower (3% of a mean formation energy) in 6 of them, by at most 0.8 eV. The larger ones among them had had about 50 to 65 starts on PET-MAD, where later ones have 112."], "first_starts_that_became_something_else_on_PET-MAD": {"SiCl* + H*": 2, "SiH* + Cl*": 1}, "formation_energy_eV": {"reaction": "SiH4(g) + HCl(g) → SiHCl* + 2 H2(g)", "rev-vdW-DF2": -1.48, "r²SCAN+rVV10": -1.57, "optB88-vdW": -1.46, "RPBE": -0.9, "range": "0.67 eV, 50% of their mean size (0.11 eV without RPBE)", "signs": "agree"}, "in_rev-vdW-DF2": {"bonded": "Si to 1 Mo and 1 Si", "bonds_to_the_slab_Å": {"Si1–Si(s)": [2.28], "Si1–Mo(s)": [2.56]}, "own_bonds_Å": {"Si1–H2": 1.5, "Si1–Cl3": 2.1}, "bader_charge_e": 0.01, "bader_charges_e": {"Si1": 1.39, "H2": -0.63, "Cl3": -0.75}, "work_function_eV": {"clean": 4.58, "with_it": 4.82}, "d_band_centre_of_the_bonded_atoms_when_clean_eV": -0.28, "largest_move_of_a_slab_atom_Å": 0.25, "wavenumbers_cm-1": "25 68 127 231 308 493 532 744 2120", "poses_and_their_eV_above_it_on_the_structures_mesh": [["Si to 1 Mo and 1 Si", 0.0], ["Si to 2 Si", 0.03], ["Si to 1 Mo and 2 Si", 0.07]], "structure_Å": "Si1 0.00 0.00 1.35; H2 -1.04 0.81 2.06; Cl3 1.46 -0.39 2.81; Mo(s) 0.63 0.21 -1.12; Si(s) -0.83 -1.74 0.14"}, "run_times": ["a search for a fragment's poses with the learned potential PET-MAD (87 atoms): 292 s on 16 vCPUs (AMD EPYC).", "relaxations with a learned potential, and not DFT (87 atoms): 12 s on one shared H100.", "rev-vdW-DF2 relaxation of a slab, 6 runs (84 to 87 atoms): 23 to 139 s each on 16 vCPUs (AMD EPYC, Intel Xeon).", "rev-vdW-DF2 single point on a slab, with a search for lower electronic states, 3 runs (84 to 87 atoms): 16 to 325 s each on 16 vCPUs (AMD EPYC).", "r²SCAN+rVV10 single point on a slab, with a search for lower electronic states, 2 runs (84 to 87 atoms): 92 to 150 s each on 16 vCPUs (AMD EPYC).", "optB88-vdW single point on a slab, with a search for lower electronic states, 2 runs (84 to 87 atoms): 29 to 49 s each on 16 vCPUs (AMD EPYC).", "RPBE single point on a slab, with a search for lower electronic states, 2 runs (84 to 87 atoms): 41 to 52 s each on 16 vCPUs (AMD EPYC).", "rev-vdW-DF2 force constants of an adsorbate by finite differences in the DFT code (87 atoms): 291 s on 16 vCPUs (AMD EPYC)."]}